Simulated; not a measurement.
{"title": "Diffusion of Ti through IrO₂, by Ir vacancies", "series": ["Guests in IrO₂, on the Ir site", "Ti in conducting borides, oxides and phosphides, on a metal's site"], "method": "Plane-wave PAW DFT in our DFT code, in a neutral periodic cell of the ideal crystal, of fixed size, at 0 K, with no zero-point energy or spin–orbit coupling. The learned potential PET-MAD-S 1.6 proposed starting structures, and gives none of the values. r²SCAN relaxed them with quicker settings: a 2×2×2 k-mesh, a smearing of 0.2 eV, coarser grids, larger cores for a host's late metals, and plane waves that fade out around 390 eV. r²SCAN's energies are single points at those structures, on a 5×5×5 mesh (interpolated from a coarser one) with that cutoff at 570 eV and a search for lower electronic and magnetic states, and are extrapolated from a smearing of 0.1 eV to none. PBEsol, RPBE and optB86b-vdW gave single points on the coarse mesh, with spin only where r²SCAN has moments and with those structures stretched to each one's own lattice, and take r²SCAN's correction for the mesh. ", "search": "The potential found 22 forms and tried 148 paths between them. r²SCAN then made 22 relaxations, screened the saddles that could matter by single points, and made 12 climbing-image elastic bands, from bent starts. No saddle's vibrations were calculated. The search allows one vacancy, within 5.7 Å of the guest, and at most one host atom on a wrong site, so it leaves out clusters of vacancies. This is diffusion through the perfect lattice, while in a real film grain boundaries are often much faster.", "definitions": "The migration barrier is the highest saddle of the lowest path found on which the guest can travel without end, over the defect's lowest form. The pair has to travel as a whole, so the vacancy must also get round the guest, or leave it and come back. A binding energy is positive where the two attract. The activation energies are the highest saddle over the lone guest on its site, with and without the cost of making the vacancy, and hold at low temperature while few guests are paired. But where a vacancy costs less than the binding energy, most guests on these sites are paired in equilibrium, so the one with equilibrium vacancies counts from the pair, and equals the migration barrier. Clusters aren't allowed for. A guest that prefers another sort of site has to pay that difference too. A removed host atom goes to a reservoir at either of two limits. Each is where the host meets that pure element (face-centred cubic Ir; O₂ gas) or, if that comes first, where the other element's vacancies cost nothing. Each method has its own limits, which are named as in r²SCAN. These are outer bounds, which ignore antisites, the host's other compounds and any that the guest would form. A relaxation volume is by how much the defect would swell the crystal at a fixed shape (which the bulk modulus also assumes), and directions are on the conventional cell's three axes.", "known_errors": "Against measurements, the main method's activation energies with equilibrium vacancies, taken at a pure element's chemical potential or midway between the two and not at these records' narrower limits, were 51% off on average (2.25 eV, and at worst 101% too high, for Mo in MoSi₂) for 10 cases in TiC, ZrC, NbC, NiAl, MoSi₂, TiSi₂, CoSi₂ and TiN, and 9 were too high. That misses our mark for the values. The other functionals erred alike. The cell's size and the search's limits explain a part. The rest, which wasn't tested, is probably that real samples are off stoichiometry, and diffuse by clusters of defects or along boundaries. So diffusion in a real film may be many decades faster. The barrier wasn't checked apart from the other terms. In tests, a final mesh 1.6 times as dense moved 9 barriers by 0.01 eV on average (0.4% of their size, and 0.03 eV at most), and 21 vacancies' formation energies by 0.03 eV on average (1.4% of their size, and 0.13 eV at most). Cells of twice the size moved 14 barriers by 0.09 eV on average (3.0% of their size, and 0.39 eV at most), and 12 vacancies' formation energies by 0.07 eV on average (2.3% of their size, and 0.29 eV at most). VASP in our DFT code's place moved 7 barriers by 0.01 eV on average (0.3% of their size, and 0.02 eV at most), and 4 vacancies' formation energies by 0.01 eV on average (0.3% of their size, and 0.02 eV at most). The search can miss a lower path or form. Of 53 routes that a test searched again, twice as hard and with other potentials, 4 ended with a saddle or a resting form over 0.1 eV lower, and 2 with one that much higher, by up to 23% of the barrier. Binding energies are less sure in proportion. The denser mesh moved 7 of them by 0.03 eV on average (9% of their size, and 0.06 eV at most), and the larger cells moved 10 by 0.04 eV (10%, and 0.14 eV at most).", "doubts": ["Some of these results are doubtful; see the notes after them."], "host": {"name": "IrO₂", "structure": "rutile", "space_group": "P4_2/mnm (136)", "r²SCAN lattice constants, Å": [4.488, 4.488, 3.161], "r²SCAN bulk modulus, GPa": 305, "supercell": "144 sites, at least 12.69 Å from their images", "formation energy, eV per atom": {"r²SCAN": -0.95, "PBEsol": -0.88, "RPBE": -0.61, "optB86b-vdW": -0.95}, "r²SCAN mean Bader charges, e": {"Ir": 1.86, "O": -0.93}, "r²SCAN chemical potentials, in eV from the pure elements'": {"Ir-rich": {"Ir": 0.0, "O": -1.43}, "O-rich": {"Ir": -2.86, "O": 0.0}}}, "values": {"migration barrier, eV": {"r²SCAN": 5.01, "PBEsol": 4.88, "RPBE": 4.35, "optB86b-vdW": 4.72}, "vacancy's formation energy, eV": {"against pure Ir": {"r²SCAN": 3.88, "PBEsol": 2.99, "RPBE": 2.2, "optB86b-vdW": 3.08}, "Ir-rich": {"r²SCAN": 3.88, "PBEsol": 2.99, "RPBE": 2.2, "optB86b-vdW": 3.08}, "O-rich": {"r²SCAN": 1.02, "PBEsol": 0.34, "RPBE": 0.38, "optB86b-vdW": 0.24}}, "activation energy with equilibrium vacancies, eV": {"Ir-rich": {"r²SCAN": 8.61, "PBEsol": 7.57, "RPBE": 6.24, "optB86b-vdW": 7.53}, "O-rich": {"r²SCAN": 5.75, "PBEsol": 4.92, "RPBE": 4.42, "optB86b-vdW": 4.72}}, "binding energy of the lowest pair, eV": {"r²SCAN": 0.28, "PBEsol": 0.3, "RPBE": 0.31, "optB86b-vdW": 0.27}, "activation energy at a fixed concentration of vacancies, eV": {"r²SCAN": 4.73, "PBEsol": 4.58, "RPBE": 4.04, "optB86b-vdW": 4.45}, "r²SCAN binding energy of a pair 5.49 Å apart, partly with the quicker settings, eV": 0.01, "the path's highest hop that moves the guest": {"in which": "the guest moves 1.57 Å", "its top over the lowest pair, eV": {"r²SCAN": 2.6, "PBEsol": 2.48, "RPBE": 2.18, "optB86b-vdW": 2.46}}, "directions": "That barrier is for travel along [0 0 1] or any equivalent. A vacancy that goes further than 5.7 Å from the guest wasn't tried, and might open more directions at that barrier.", "migration barrier in all three dimensions (an upper bound), eV": {"r²SCAN": 5.08, "PBEsol": 4.88, "RPBE": 4.35, "optB86b-vdW": 4.72}, "agreement": "r²SCAN, PBEsol, RPBE and optB86b-vdW put the migration barrier from 4.35 to 5.01 eV, a spread of 13% of r²SCAN's value."}, "rates": {"about": "Each is log₁₀ of a rate in s⁻¹, as ν exp(−E/kT) with that functional's energy. ν is 4.8 THz, the frequency in a sine-shaped well of the limiting hop's r²SCAN height, length and mass. That leaves out the entropy and the number of equivalent hops, which can add two or more decades, and an error of 0.1 eV is 0.75 decades at 400 °C.", "one pair's passages over the highest saddle": {"100 °C": {"r²SCAN": -54.9, "PBEsol": -53.2, "RPBE": -46.1, "optB86b-vdW": -51.1}, "400 °C": {"r²SCAN": -24.8, "PBEsol": -23.9, "RPBE": -19.9, "optB86b-vdW": -22.7}, "800 °C": {"r²SCAN": -10.8, "PBEsol": -10.2, "RPBE": -7.7, "optB86b-vdW": -9.5}}}, "the lowest form, in r²SCAN": {"form": "The guest is on a site of Ir, 0.22 Å from its centre. Empty site: Ir (2.9 Å from the guest).", "guest's nearest atoms' distances, Å": {"O": [1.79, 1.79, 1.99, 1.99, 2.15, 2.15]}, "guest's Bader charge, e": 2.29, "guest's Bader volume, Å³": 7.1, "guest's moment, μB": 0.0, "relaxation volume, Å³": -2.6, "atoms around the guest (x y z from it, Å)": "O 0.93 -0.93 1.21; O -0.93 0.93 1.21; O -1.40 -1.40 -0.20; O 1.40 1.40 -0.20; O -0.86 0.86 -1.77; O 0.86 -0.86 -1.77; Ir 0.00 0.00 -3.33; O -1.42 3.14 -0.22; O -3.14 1.42 -0.22; O 1.42 -3.14 -0.22; O 3.14 -1.42 -0.22; Ir -2.25 2.25 1.35; Ir 2.25 -2.25 1.35; Ir -2.26 -2.26 1.39; Ir 2.26 2.26 1.39"}, "the highest saddle, in r²SCAN": {"on a hop in which": "an atom of Ir moves 2.35 Å", "that atom's nearest atoms' distances, Å": {"O": [1.69, 1.91, 1.92]}, "guest's nearest atoms' distances, Å": {"O": [1.76, 1.87, 1.88, 1.98, 2.0, 2.15]}, "guest's Bader charge, e": 2.3, "guest's Bader volume, Å³": 6.9, "guest's moment, μB": 0.0, "relaxation volume, Å³": 3.8, "atoms around the guest (x y z from it, Å)": "O 0.72 -0.73 1.43; O -1.14 0.99 1.11; O 0.69 -0.71 -1.60; O 1.20 1.57 0.05; O -1.57 -1.24 0.04; O -1.06 1.05 -1.55; Ir -0.22 0.21 -3.13; O 2.94 -1.24 0.04; O 1.22 -2.95 0.04; Ir 2.05 -2.06 1.63; Ir 2.08 -2.09 -1.55"}, "path": {"about": "Energies here are r²SCAN's with the quicker settings, over form A, which is the lowest with the final ones. These hops can be repeated without end, and each round advances the guest by 3.16 Å along [0 0 1] on average.", "forms": {"A": {"energy, eV": 0.0, "form": "The guest is on a site of Ir, 0.22 Å from its centre. Empty site: Ir (2.9 Å from the guest)."}, "B": {"energy, eV": 2.25, "form": "The guest lies off the sites, 1.45 Å from the nearest. Empty sites: Ir (1.8 Å from the guest), Ir (1.8 Å from the guest)."}, "C": {"energy, eV": 2.6, "form": "The guest is on a site of Ir, 0.1 Å from its centre. Empty or shared sites: Ir (3.1 Å from the guest), Ir (3.6 Å from the guest). An atom of Ir (3.3 Å from the guest) lies off the sites, 1.84 Å from an atom of O."}, "D": {"energy, eV": 0.11, "form": "The guest is on a site of Ir, 0.23 Å from its centre. Empty site: Ir (3.3 Å from the guest)."}}, "hops": [{"from": "A", "to": "B", "in which": "the guest moves 1.57 Å", "top, eV": 2.6}, {"from": "B", "to": "A", "in which": "the guest moves 1.57 Å", "top, eV": 2.6}, {"from": "A", "to": "C", "in which": "an atom of Ir moves 2.35 Å", "top, eV": 5.0}, {"from": "C", "to": "D", "in which": "an atom of Ir moves 1.36 Å", "top, eV": 3.23}, {"from": "D", "to": "D", "in which": "an atom of Ir moves 3.06 Å", "top, eV": 4.97}, {"from": "D", "to": "C", "in which": "an atom of Ir moves 1.36 Å", "top, eV": 3.23}, {"from": "C", "to": "A", "in which": "an atom of Ir moves 2.35 Å", "top, eV": 5.0}]}, "notes_on_the_results": {"doubts": ["The search stopped with hops still untried that might give a lower path."]}, "run_times": ["r²SCAN relaxation of the perfect supercell, in our DFT code (144 atoms): 59 s on 16 vCPUs (AMD EPYC).", "r²SCAN single points at the full cutoff, on the fine mesh with a search for lower electronic states, and on the coarse mesh, in our DFT code, 3 runs (143 to 144 atoms): 539 to 2,387 s each on 32 vCPUs (AMD EPYC, AMD EPYC 9755).", "single points in PBEsol, RPBE, optB86b-vdW, in our DFT code, 3 runs (143 to 144 atoms): 159 to 249 s each on 8 vCPUs (AMD EPYC, Intel Xeon).", "relaxations of a reference crystal or molecule in each functional, in our DFT code, 8 runs (1 to 6 atoms): 8 to 46 s each on 8 vCPUs (AMD EPYC).", "a search for forms and paths with the learned potential PET-MAD-S 1.6, which only proposes structures (143 atoms): 5,972 s on 8 vCPUs (AMD EPYC).", "a stretch of the search for the lowest path, which is many r²SCAN relaxations and elastic bands, in our DFT code, 8 runs (143 atoms): 2,747 to 6,940 s each on 16 vCPUs (AMD EPYC, Intel Xeon).", "a stretch of the search for the lowest path, which is many r²SCAN relaxations and elastic bands, in our DFT code (143 atoms): 369 s on one H100.", "r²SCAN single points at the full cutoff, on the fine mesh with a search for lower electronic states, and on the coarse mesh, in our DFT code, 6 runs (143 atoms): 47 to 150 s each on one H100.", "single points in PBEsol, RPBE, optB86b-vdW, in our DFT code (143 atoms): 197 s on one H100.", "single points in HSE06, in our DFT code (143 atoms): 673 s on one H100.", "a search for single sites' forms with the learned potential PET-MAD-S 1.6, which only proposes structures, 2 runs (143 to 144 atoms): 170 to 1,328 s each on 4 vCPUs (AMD EPYC).", "r²SCAN relaxations of one site, in our DFT code, 2 runs (143 to 144 atoms): 71 to 304 s each on 8 vCPUs (AMD EPYC, Intel Xeon)."]}